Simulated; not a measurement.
{"film": "amorphous In₂O₃", "defect": "one added H", "series": "Added H atoms in amorphous In₂O₃, from site to site", "method": "Plane-wave PAW DFT in our DFT code, at the one k-point (¼, ¼, ¼) and at the film's own fixed lattice. r²SCAN found the structures, with the middle of a smooth cutoff at 330 eV in the searches and then at 540 eV. HSE06, DD-PBE0 and HISS are single points at those structures, at 510 eV. DD-PBE0 has 1/ε∞ = 0.243 of exact exchange, by the film's calculated ε∞, and HISS is a double range-separated hybrid. An even number of electrons was relaxed without spin, and then tested for a lower magnetic state in r²SCAN, but in the hybrids only at saddles with a narrow gap. \"HSE06, relaxed\" is no single point, but has each structure converged again in HSE06. At each charge DFT relaxed starting structures about the site, and for a full shell that stayed there a learned potential proposed more. The lowest form at the site was taken, which needn't be the lowest in the cell. Where hops were searched, it then settled, step by step, into any lower minimum that it reaches with its electrons kept, either over less than 0.2 eV or, if that minimum is no hop away, by a way no higher than its lowest hop. Values are for the settled form unless they say otherwise. H was searched throughout one sphere, of radius 3.5 Å about an O, so its forms lie at different places. At +1 it's a hydroxyl. At −1 it was searched as H⁻ on metal, and separately as a hydroxyl beside two electrons that metals trap within 4.2 Å of the H, and a level takes the lower of those in each method unless it says otherwise. That second search mostly began by drawing two metals together as the O between them made way. It had no learned potential, hops or settling, so how fast its form arises is unknown, and charge 0 wasn't started from it. A formation energy has the Fermi level at the conduction edge, counts O from ½O₂ and H from ½H₂ at rest, and has Kumagai and Oba's correction for a charge's images. A level (q/q′) is the Fermi level at which those charges tie. Levels are counted from the same method's conduction edge in the perfect cell, with its atoms at rest, so a negative one is in the gap and a positive one in the band. That edge is at Γ, from a 2×2×2 mesh. Electrons that spread over more than a quarter of the atoms are the band's, and give no value. Atoms' shares and charges, lengths and harmonic wavenumbers are r²SCAN's. A free energy adds the ideal gas and three modes for each atom that comes or goes, and no other change in the film's vibrations or edges. To see whether the glass itself had relaxed, each full shell's form was undone, with any missing O put back in the best of up to 25 holes. A form one hop away wasn't, and may include such a gain. It's the end of one of the lowest few hops, and others may end lower. In, Ga and Zn count as bonded to O within 2.65, 2.35 and 2.5 Å, and to H within 2.45, 2.2 and 2.25. A bond to O is broken or made if it passes that by 0.15 Å on both sides. Coordinates are in Å from the O, the vacant site, the H or the middle of two H.", "film's_making": "The film is modelled by 7 cubic, periodic and stoichiometric cells of 180 atoms, with no surface and no hydrogen of their own. A learned potential cooled each from a melt, at 30 K/ps from 1,900 to 700 K, at no pressure. Most compositions were cooled more slowly, but those like this one then tend to crystallise. 5 more of this film's cells were dropped for beginning to crystallise. r²SCAN relaxed the cells to zero pressure, though a cube keeps a shear stress of about 1 GPa, and aged them: it put a vacancy (neutral, and +2) or a proton at each O, or a hydride beside each metal atom, relaxed, undid that and relaxed again, and kept any form that was over 0.04 eV lower with no O–O or metal–metal bond. A wider search can still find lower ones. A sputtered or ALD film isn't made so, and its structure may differ.", "known_errors": "At 34 sites r²SCAN's search was repeated with twice the effort and another seed. Of their 60 forms, 49 kept their energy within 0.05 eV. Seven came out lower, by up to 0.4 eV (about 30% of r²SCAN's gap), and four higher, by up to 0.75. Forms in five compositions were relaxed again in cells eight times as large, in r²SCAN at the lower cutoff and with no new search. Some bare vacancies then gave their electrons to the band, and fell by 0.4 to 1.5 eV (30% of r²SCAN's gap or more), so the small cell can hold forms that a film wouldn't. They were all three neutral ones whose filled level lay within 0.3 eV of the conduction edge, three of 13 from there to 0.7, and seven of nine at +1 within 0.6, but none of 13 deeper forms. With electrons kept at the defect, 39 levels moved by 0.05 eV (root mean square; 4% of that gap), and 81 formation energies by 0.06, but 20 others, in which more than five atoms move over 0.5 Å, by 0.18 (15%). At the same structures, 16 r²SCAN levels differed in VASP by 0.04 eV, and 40 formation energies by 0.07 (root mean squares; 3 and 5% of the gap). From each method's conduction edge, 29 levels lay on average 0.57 eV higher in r²SCAN than in the RPA with G₀W₀'s edge, and 0.40 higher in HSE06 (19 and 14% of G₀W₀'s gap). DD-PBE0's and HISS's differed from the RPA's by 2 and 5% of it (root mean squares), though their gaps are 17% wider. Those tests were made before the hydroxyl was searched at −1. With about twice the starts its energy stayed within 0.05 eV at 17 of 24 sites, fell at six, by up to 0.3 eV (about 25% of r²SCAN's gap), and rose at one, by 0.4. A site then also starts from the whole cell's other minima, which lowered about one in eight, by a median of 0.3 eV and up to 1.2. Others may be missed by as much. In cells eight times as large, 20 forms with two electrons trapped beside one H were relaxed again too. Five of the nine whose filled level lay over r²SCAN's conduction edge or within 0.3 eV of it gave them to the band, but none of 11 deeper ones. With their electrons kept, their levels moved by 0.05 eV (root mean square; 3% of r²SCAN's gap). With the hydroxyl, 13 r²SCAN levels differed in VASP by 0.02 eV (2% of the gap), and 11 lay on average 0.57 eV over the RPA's, HSE06's 0.36 over, DD-PBE0's 0.04 under and HISS's 0.06 over (19, 12, 1 and 2% of G₀W₀'s gap). The correction for images puts its whole charge at the H, which by a model of two point charges lowers its level by about 0.02 eV.", "lab_check": "We found no measured thermodynamic level or formation energy of this defect in an amorphous film, so those and their trends with composition are unchecked. r²SCAN and HSE06 make H a shallow donor in crystalline ZnO, In₂O₃ and β-Ga₂O₃, as H or muonium is observed to be, while DD-PBE0 and HISS put its (+1/−1) level 0.3 eV under β-Ga₂O₃'s conduction edge. In dense amorphous InGaZnO₄ each method makes the lowest H⁺ stabler than the lowest H⁻ up to the conduction edge, in all eight cells, and in HSE06 no neutral atom was stable at any of 58 sites, as measured carriers and muons imply. A hydroxyl beside two trapped electrons, which was searched after that check, is stabler than the cell's lowest H⁺ at the edge in one of them in DD-PBE0 and HISS, and in none in r²SCAN or HSE06. With no bar set, H⁻'s filled level there (at the 50 or so sites where it stood out from the valence band) was on average 27% shallower in HSE06 than a measured state that grows with H but may be OH's, and 3 to 6% deeper in HISS and DD-PBE0. Five of hydrogen's harmonic wavenumbers in crystalline ZnO and In₂O₃ were 5.3% from measured ones in r²SCAN (root mean square, with the stretches' anharmonicity taken out), which just misses our bar of 5%. HSE06's gap of amorphous InGaZnO₄ is 21% under measured ones, and DD-PBE0's and HISS's are 8 to 9% over.", "cell": {"atoms": "In72 O108", "side_Å": 13.46, "film's_density_g/cm³": 6.77}, "site": "cell 3, site 75, an O that was chosen at random, apart from its cell's others", "cell's_gap_eV": {"r²SCAN": 0.95, "HSE06": 1.92, "DD-PBE0": 2.54, "HISS": 2.86, "HSE06, relaxed": 2.01}, "calculated_static_permittivity_in_the_correction": 15.9, "charges": [{"charge": "+1", "starting_structures": "53, of which 8 went to another place or bonding", "hydrogen_is": "a hydroxyl", "hydrogen": [{"nearest_O_Å": 0.995, "next_O_Å": 1.71, "between_those_O_Å": 2.68, "nearest_O's_metals": "In at 2.20 Å (5 O), In at 2.21 Å (5 O), In at 2.62 Å (6 O)", "Bader_charge_e": 0.61}], "from_the_chosen_site_Å": 3.3, "film's_change": {"furthest_move": "In by 0.22 Å"}, "atoms_within_3.5_Å_xyz": "H 0.00 0.00 0.00; O 0.49 0.86 0.12; O -0.34 -1.66 -0.26; In 2.47 0.28 -0.60; In -0.83 2.50 -0.55; O -0.73 -0.66 2.58; O 1.26 -0.03 -2.47; In 1.27 0.05 2.48; O -2.34 1.55 0.61; In -2.40 -1.50 -0.81; In 0.71 -2.18 -2.04; In 0.01 -2.98 1.28; O -1.26 -1.38 -2.72; O 2.65 -1.79 -0.90; In -1.77 1.23 2.61; In -0.61 0.68 -3.29; O 3.06 0.56 1.45; O 0.29 1.84 2.92", "H's_wavenumbers_cm⁻¹": [3140, 1138, 938], "formation_energy_eV": {"r²SCAN": -1.85, "HSE06": -1.74, "DD-PBE0": -1.47, "HISS": -1.4, "HSE06, relaxed": -1.7}, "of_which_the_images'_correction_in_r²SCAN_eV": 0.1, "to_add_for_a_free_energy_eV": {"for its H, against 0.05 bar of H₂": {"100 °C": 0.44}}}, {"charge": "0", "searched_without": "any start from the hydroxyl beside trapped electrons, which with one electron may be a form too, and the lowest", "starting_structures": "2, of which 1 trapped their charge elsewhere in the film and 1 gave electrons to the conduction band", "no_form": "r²SCAN found none here, and the hybrids weren't tried."}, {"charge": "−1", "searched_as": "H⁻ on metal", "starting_structures": "45, of which 8 went to another place or bonding and 16 gave electrons to the conduction band", "hydrogen_is": "H on metal", "hydrogen": [{"nearest_O_Å": 2.317, "its_metals": "In at 1.73 Å (4 O), In at 2.00 Å (5 O)", "Bader_charge_e": -0.41}], "from_the_chosen_site_Å": 2.86, "film's_change": {"furthest_move": "O by 1.75 Å", "move_over_0.5_Å": "3 O and 1 In", "bonds_broken": "3 In–O", "bonds_made": "4 In–O"}, "atoms_within_3.5_Å_xyz": "H 0.00 0.00 0.00; In 0.94 -0.89 -1.15; In 0.59 0.89 1.69; O -1.34 1.65 0.93; O -2.29 -1.39 0.63; O -0.82 -0.39 2.74; O 1.94 2.15 0.50; O 0.23 -2.89 -0.60; O -0.65 -1.31 -2.61; In -2.30 -1.40 -1.39; In -1.96 2.07 -1.12; In -0.83 -2.58 1.49; O 2.06 -0.45 2.38; O 2.80 -1.56 -0.39; O -0.10 2.78 -1.72; O 2.11 0.10 -2.58; In -2.77 0.29 1.99", "H's_wavenumbers_cm⁻¹": [1869, 778, 439], "formation_energy_eV": {"r²SCAN": 1.29, "HSE06": 1.16, "DD-PBE0": 0.88, "HISS": 0.69, "HSE06, relaxed": 1.12}, "of_which_the_images'_correction_in_r²SCAN_eV": 0.08, "a_lower_form_one_hop_away": {"hop": "from H on metal to a hydroxyl", "barrier_in_r²SCAN_eV": 0.63, "formation_energy_eV": {"r²SCAN": 1.08, "HSE06": 0.96, "DD-PBE0": 0.7, "HISS": 0.79, "HSE06, relaxed": 0.91}}, "to_add_for_a_free_energy_eV": {"for its H, against 0.05 bar of H₂": {"100 °C": 0.3}}}, {"charge": "−1", "searched_as": "a hydroxyl beside two trapped electrons", "starting_structures": "93, of which 68 gave electrons to the conduction band, 9 went to another place or bonding and 5 trapped their charge elsewhere in the film, but the structure given came from a search of the whole cell, whose runs are in that one's record", "hydrogen_is": "a hydroxyl", "hydrogen": [{"nearest_O_Å": 0.995, "next_O_Å": 1.67, "between_those_O_Å": 2.64, "nearest_O's_metals": "In at 2.17 Å (5 O), In at 2.33 Å (6 O), In at 2.43 Å (5 O)", "Bader_charge_e": 0.61}], "trapped_electrons": {"of_the_highest_filled_level": "In with 4 O has 25% (and gains 0.72 e), In with 5 O has 11% (and gains 0.28 e)", "closest_of_those_metals": "In–In at 2.83 Å, against 3.27 in the perfect film"}, "from_the_chosen_site_Å": 3.39, "film's_change": {"furthest_move": "O by 1.77 Å", "move_over_0.5_Å": "4 O and 1 In", "bonds_broken": "3 In–O", "bonds_made": "3 In–O"}, "atoms_within_3.5_Å_xyz": "H 0.00 0.00 0.00; O 0.50 0.84 0.20; O -0.46 -1.58 -0.30; In 2.42 0.35 -0.69; In 1.16 0.23 2.34; O -2.37 1.17 0.48; In -1.08 2.42 -0.75; O 1.21 0.01 -2.53; O -0.79 -0.47 2.67; In -2.48 -1.10 -0.81; In 0.55 -2.10 -2.10; In -0.12 -2.89 1.22; O 2.51 -1.72 -0.96; O 1.71 -2.00 2.02; In -0.73 0.90 -3.12; O -1.36 -1.31 -2.77; O 3.01 0.67 1.39; In -1.86 1.37 2.49; O 0.21 2.09 2.78", "H's_wavenumbers_cm⁻¹": [3125, 1097, 1030], "trapped_electrons'_Kohn–Sham_level_eV": {"r²SCAN": -0.05, "HSE06": -0.51, "DD-PBE0": -1.1, "HISS": -0.98, "HSE06, relaxed": -0.62}, "formation_energy_eV": {"r²SCAN": -0.27, "HSE06": -0.38, "DD-PBE0": -0.66, "HISS": -0.61, "HSE06, relaxed": -0.42}, "of_which_the_images'_correction_in_r²SCAN_eV": 0.05, "to_add_for_a_free_energy_eV": {"for its H, against 0.05 bar of H₂": {"100 °C": 0.44}}}], "level_(+1/−1)_from_the_conduction_edge_eV": {"r²SCAN": 0.79, "HSE06": 0.68, "DD-PBE0": 0.4, "HISS": 0.39, "HSE06, relaxed": 0.64}, "that_level_with_each_form_at_−1_eV": {"searched as H⁻ on metal": {"r²SCAN": 1.57, "HSE06": 1.45, "DD-PBE0": 1.17, "HISS": 1.05, "HSE06, relaxed": 1.41}, "searched as a hydroxyl beside two trapped electrons": {"r²SCAN": 0.79, "HSE06": 0.68, "DD-PBE0": 0.4, "HISS": 0.39, "HSE06, relaxed": 0.64}}, "that_level_with_the_lower_forms_one_hop_away_eV": {"r²SCAN": 0.79, "HSE06": 0.68, "DD-PBE0": 0.4, "HISS": 0.39, "HSE06, relaxed": 0.64}, "stable_charge_at_the_conduction_edge,_before_any_hop": {"r²SCAN": "+1", "HSE06": "+1", "DD-PBE0": "+1", "HISS": "+1", "HSE06, relaxed": "+1"}, "those_methods_agree_on_it": true, "notes": ["In the first form at −1, the film doesn't go back once the defect is undone, but in r²SCAN stays 1.18 eV over where it began.", "In the second form at −1, in r²SCAN, the highest filled level lies over the conduction edge or within 0.3 eV of it, so in a larger cell the band may take its electrons.", "In the second form at −1, the film doesn't go back once the defect is undone, but in r²SCAN stays 1.18 eV over where it began."], "note_on_the_runs": "A run of rough relaxations has up to four, with the time of all and the steps of the longest.", "run_times": ["rough r²SCAN relaxations of a search, in our DFT code, 31 runs (180 to 181 atoms): 66 to 675 s each on 8 vCPUs (AMD EPYC, Intel Xeon).", "relaxations with a learned potential, and not DFT, 2 runs (181 atoms): 6 to 10 s each on one shared H100.", "r²SCAN relaxation and single point, in our DFT code, 5 runs (180 to 181 atoms): 318 to 412 s each on 8 vCPUs (AMD EPYC, Intel Xeon).", "single points in HSE06, DD-PBE0, HISS, with the search for lower states, in our DFT code, 3 runs (180 to 181 atoms): 48 to 81 s each on one H200.", "HSE06 relaxation and single point, in our DFT code, 3 runs (180 to 181 atoms): 22 to 26 s each on one H200.", "r²SCAN force constants by finite differences, in our DFT code, 3 runs (181 atoms): 410 to 1,290 s each on 8 vCPUs (AMD EPYC, Intel Xeon).", "the molecule H₂ in each method, in our DFT code (2 atoms): 69 s on one H200.", "rough r²SCAN relaxations of a search, in our DFT code, 26 runs (180 to 181 atoms): 176 to 4,308 s each on 4 vCPUs (AMD EPYC, Intel Xeon).", "single points in HSE06, DD-PBE0, HISS, with the search for lower states, in our DFT code (181 atoms): 70 s on one H100.", "HSE06 relaxation and single point, in our DFT code (181 atoms): 26 s on one H100.", "r²SCAN relaxation and single point, in our DFT code (180 atoms): 14 s on one H200.", "single points in r²SCAN, HSE06, DD-PBE0, HISS, with the search for lower states, in our DFT code (180 atoms): 130 s on one H200.", "single points in HSE06, with the search for lower states, in our DFT code (180 atoms): 45 s on one H200."]}